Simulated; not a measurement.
{"formula": "C24H32Lu2O22", "space_group": "P-1", "property": "spin–orbit splittings at the band edges", "method": {"name": "r²SCAN with spin–orbit coupling", "program": "dft", "known_error": "In our tests on 11 semiconductors with no atom heavier than tellurium, r²SCAN's split-off energies were typically 5% under the measured ones (in Carrier and Wei, arXiv:cond-mat/0403409), while its gaps are usually too narrow, and its spin splittings have had only one test against measurement (Sakano et al., arXiv:1205.3005)."}, "notes": ["The bands, and so the gap, were made self-consistent with spin–orbit coupling, with no atom moved.", "The crystal has an inversion, which with time reversal keeps every level twofold, so no band's spins are split.", "r²SCAN puts lutetium's filled 4f level too high, so it may form the valence top here or mix into it, where a real crystal's doesn't.", "Coordinates of k are in the reciprocal axes of the conventional cell.", "The remaining notes are on the crystal's structure and ground state.", "The gap in r²SCAN+rVV10 is typically 20 to 30% too narrow, by our tests."], "structure": {"cell": {"a": 7.407, "b": 9.782, "c": 10.398, "alpha": 88.56, "beta": 81.03, "gamma": 85.46}, "sites": [["Lu", "2i", 0.2194, 0.2599, 0.0446], ["H", "2i", 0.0573, 0.136, 0.7854], ["H", "2i", 0.0404, 0.0927, 0.2439], ["H", "2i", 0.1164, 0.6542, 0.0755], ["H", "2i", 0.1246, 0.8202, 0.7984], ["H", "2i", 0.1437, 0.5895, 0.938], ["H", "2i", 0.1348, 0.8218, 0.2457], ["H", "2i", 0.1491, 0.975, 0.0766], ["H", "2i", 0.1745, 0.2788, 0.3661], ["H", "2i", 0.1917, 0.2081, 0.5945], ["H", "2i", 0.2314, 0.8793, 0.6015], ["H", "2i", 0.2395, 0.9818, 0.3803], ["H", "2i", 0.2495, -0.0215, 0.9311], ["H", "2i", 0.2942, 0.6848, 0.4497], ["H", "2i", 0.3036, 0.6159, 0.6811], ["H", "2i", 0.4023, 0.6955, 0.093], ["H", "2i", 0.4019, 0.7719, 0.9543], ["C", "2i", 0.2047, 0.3513, 0.435], ["C", "2i", 0.2124, 0.3126, 0.5629], ["C", "2i", 0.2261, 0.525, 0.2549], ["C", "2i", 0.2339, 0.4857, 0.3939], ["C", "2i", 0.2492, 0.3626, 0.7895], ["C", "2i", 0.2467, 0.4077, 0.6523], ["C", "2i", 0.2697, 0.5811, 0.4829], ["C", "2i", 0.2755, 0.5427, 0.6116], ["C", "2i", 0.3484, 0.9327, 0.5571], ["C", "2i", 0.3531, 0.9892, 0.4333], ["C", "2i", 0.4941, 0.8797, 0.7564], ["C", "2i", 0.4955, 0.9431, 0.6244], ["O", "2i", 0.0025, 0.185, 0.2164], ["O", "2i", 0.073, 0.6634, 0.9911], ["O", "2i", 0.057, 0.9028, 0.2268], ["O", "2i", 0.191, 0.0362, 0.0033], ["O", "2i", 0.2113, 0.4323, 0.1758], ["O", "2i", 0.2296, 0.2369, 0.8205], ["O", "2i", 0.233, 0.6496, 0.2202], ["O", "2i", 0.2683, 0.4455, 0.8768], ["O", "2i", 0.3419, 0.8475, 0.8202], ["O", "2i", 0.3563, 0.1393, 0.2015], ["O", "2i", 0.4775, 0.7415, 0.0217]], "relaxed_in": "r²SCAN+rVV10", "starting_structure": "a measured one from the Crystallography Open Database"}, "values": {"r²SCAN_gap_without_the_coupling_eV": 3.45, "r²SCAN_gap_with_the_coupling_eV": 3.45, "valence_top_at": "zone-boundary point k = (0.5, 0.5, 0)", "conduction_bottom_at": "zone-boundary point k = (0, 0.5, 0)", "valence_spin_splitting_meV": 0, "valence_spin_splitting_coefficient_α_eV_Å": 0, "conduction_spin_splitting_meV": 0, "conduction_spin_splitting_coefficient_α_eV_Å": 0}, "ground_state": {"method": "r²SCAN+rVV10", "program": "dft", "energy_above_hull_meV_per_atom": 105, "magnetic_order": "none"}, "notes_on_the_results": {"notes": ["Without the coupling, the conduction edge at the zone-boundary point k = (0, 0.5, 0) has three levels within 247 meV. With it, the second pair of levels there lies 186 meV higher than the first, and the third 248 meV higher. The closest fit to one threefold level has a split-off energy of 7.0 meV. That doesn't count as a value, since unrelated levels can fit so small an energy by chance.", "Without the coupling, the valence edge isn't a threefold level that lies clear of the other bands, so it gets no split-off energy.", "The remaining notes are on the crystal's structure and ground state.", "Its volume ends 5% smaller than in the measured structure from which it began. The calculation leaves out thermal and zero-point expansion."]}, "run_times": {"this_property": ["r²SCAN single point, 2 runs (80 atoms): 10 s (12 k-points) and 31 s (60 k-points) on 16 vCPUs (AMD EPYC).", "r²SCAN single point with band energies, 2 runs (80 atoms, 12 k-points): 28 s (bands at 59 k-points) and 36 s (bands at 86 k-points) on 16 vCPUs (AMD EPYC).", "r²SCAN+SOC single point with band energies (80 atoms, 12 k-points, with a search for the band edges over many further k-points): 45 s on 16 vCPUs (AMD EPYC).", "Together these used 40 vCPU-minutes."]}}